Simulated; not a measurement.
{"formula": "C16H20CoN14", "space_group": "P-1", "property": "orbital make-up of the electronic states", "method": {"name": "r²SCAN+rVV10, with Löwdin's projections of the states", "program": "our DFT code", "known_error": "In our tests on 61 crystals, our DFT code and VASP agreed within 0.05 eV on a centre and 1 point on a share nine times in ten, but another choice of orbitals often changes a share by 10 to 60% of itself, and typically moves a centre by 0.1 eV, or by 0.3 for an early metal's d and 0.7 for a metal's p."}, "notes": ["Our DFT code projects the states on free atoms' orbitals, made orthogonal by Löwdin's method, and our own script averages over energy, so counts and shares are approximate.", "A shell's centre is the mean energy of the middle 80% of its filled states, over all its element's atoms, and its marks are the means around their 10% and 90% points. Its count includes its share of the bonds, so a formally empty shell has one too.", "Energies are from the valence-band top, and states are counted down to −12 eV. A shell may have gaps between its marks, so its centre is a mean and needn't be a level. Weight in a distant band can pull a mark far out, and the centre too.", "The shares of the highest filled and the lowest empty state are means over any states that are degenerate with them. Those within 0.3 eV can differ, since a flatter band nearby can outweigh that state.", "The rest of the states lies in shells that aren't named, such as most elements' outer s, or in no orbital, as between the atoms. Most metals' empty p shells aren't projected on, so their neighbours' counts and shares take in part of that weight.", "The remaining notes are on the crystal's structure and ground state.", "Without a U, the gap in r²SCAN+rVV10 of a compound with moments on an open d shell can be several times too narrow.", "r²SCAN+rVV10 can choose the wrong magnetic order, or give one to a crystal that really has none."], "caution": "Some of these results are doubtful; see the notes after them.", "structure": {"cell": {"a": 6.529, "b": 8.025, "c": 9.312, "alpha": 68.69, "beta": 81.21, "gamma": 83.96}, "sites": [["Co", "1a", 0, 0, 0], ["C", "2i", 0.0373, 0.1855, 0.6715], ["C", "2i", 0.1425, 0.7251, 0.8381], ["C", "2i", 0.1461, 0.9197, 0.2933], ["C", "2i", 0.2277, 0.6205, 0.0862], ["C", "2i", 0.2963, 0.3766, 0.553], ["C", "2i", 0.298, 0.2966, 0.7313], ["C", "2i", 0.3792, 0.1128, 0.1408], ["C", "2i", 0.4152, 0.0662, 0.3125], ["N", "2i", 0.1082, 0.3054, 0.5347], ["N", "2i", 0.1311, 0.7257, 0.7137], ["N", "2i", 0.1384, 0.1632, 0.7881], ["N", "2i", 0.143, 0.7434, 0.9711], ["N", "2i", 0.2064, 0.0054, 0.1471], ["N", "2i", 0.2528, 0.941, 0.3962], ["N", "2i", 0.2974, 0.5221, 0.1964], ["H", "2i", 0.0594, 0.3249, 0.431], ["H", "2i", 0.2243, 0.876, 0.5136], ["H", "2i", 0.2558, 0.3989, 0.7839], ["H", "2i", 0.2849, 0.5225, 0.5083], ["H", "2i", 0.3367, 0.2553, 0.0865], ["H", "2i", 0.3949, 0.1851, 0.3449], ["H", "2i", 0.4323, 0.333, 0.4885], ["H", "2i", 0.4492, 0.2363, 0.7647], ["H", "2i", 0.4308, 0.9973, 0.6645], ["H", "2i", 0.5168, 0.0806, 0.071]], "relaxed_in": "r²SCAN+rVV10", "starting_structure": "a measured one from the Crystallography Open Database"}, "values": {"filled_shells": {"Co 3d": {"electrons_per_atom": 7.3, "centre_eV": -1.91, "lower_mark_eV": -4.9, "upper_mark_eV": -0.1}, "C 2p": {"electrons_per_atom": 2.4, "centre_eV": -6.05, "lower_mark_eV": -9.8, "upper_mark_eV": -3.6}, "N 2p": {"electrons_per_atom": 3.6, "centre_eV": -4.77, "lower_mark_eV": -9.4, "upper_mark_eV": -1.2}, "H 1s": {"electrons_per_atom": 0.6, "centre_eV": -6.75, "lower_mark_eV": -11.1, "upper_mark_eV": -2.8}}, "shares_within_0.3_eV_of_the_valence_band_top_percent": {"Co 3d": 70, "N 2p": 19, "C 2p": 5, "H 1s": 1, "the rest": 5}, "shares_within_0.3_eV_of_the_conduction_band_bottom_percent": {"Co 3d": 89, "N 2p": 6, "C 2p": 3, "H 1s": 1, "the rest": 1}, "shares_of_the_highest_filled_state_percent": {"Co 3d": 45, "N 2p": 34, "C 2p": 7, "H 1s": 1, "the rest": 13}, "shares_of_the_lowest_empty_state_percent": {"Co 3d": 88, "N 2p": 6, "C 2p": 3, "H 1s": 1, "the rest": 2}, "other_spins_edge_below_the_valence_band_top_eV": 0.05, "other_spins_edge_above_the_conduction_band_bottom_eV": 0.4, "top_and_bottom_have_opposite_spins": true}, "ground_state": {"method": "r²SCAN+rVV10", "program": "our DFT code", "energy_above_hull_meV_per_atom": 207, "magnetic_order": "ferromagnetic", "kind_of_order_is_decided_in_this_method": false}, "notes_on_the_results": {"notes": ["What a shell has below the lowest energy that is counted, as in the 2s bands of N, O and F, is left out, so its count can be short. That limit may run through a band here, so the marks and centres of H 1s may depend on it.", "The remaining notes are on the crystal's structure and ground state.", "Its volume ends 6% smaller than in the measured structure from which it began. The calculation leaves out thermal and zero-point expansion.", "The magnetic order is undecided, since the lowest states are too close to rank with confidence.", "With one of its ions in another spin state, the crystal lies lower than in the state to which the values belong."]}, "run_times": {"this_property": ["Our DFT code, r²SCAN+rVV10 single point with density of states (51 atoms, 48 k-points, 504-point k-mesh for the density of states, spin-polarised): 8.0 min on 16 vCPUs (AMD EPYC)."]}}